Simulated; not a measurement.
{"formula": "Co2(PO4)F", "space_group": "C2/c", "property": "infrared spectrum", "method": {"name": "r²SCAN+U (U = 2.3 eV on Co), from the harmonic vibrations at Γ and the Born charges, with those charges from Berry phases, and with the electronic permittivity in HSE06", "program": "dft", "known_error": "In our tests of r²SCAN on 200 measured infrared and Raman lines of 41 crystals, half of the frequencies were within 1.6% and nine in ten within 7%, soft ones worst, but no intensity was compared with a measurement; none of those tests was on a magnet."}, "notes": ["In our tests HSE06's electronic permittivity was 5% below the measured one in MnO, and 7 to 25% below PBEsol+U's in four oxides.", "By symmetry, the optical modes are 24Ag + 24Bg, seen in Raman spectra alone; and 23Au + 22Bu, seen in infrared spectra alone.", "Only a few kinds of bond are examined in naming a mode's motion, so it may also stretch others.", "The lines are at their harmonic, transverse frequencies, and a negative one is imaginary. Stability away from Γ wasn't calculated. Intensities are areas, averaged over directions and for a mole of the formula as it's written. A relative one has the largest as 100, and is null where symmetry forbids the line. Brackets give the direction of the field that is absorbed. Only the main shares of the kinetic energy are given.", "The remaining notes are on the crystal's structure and ground state.", "In our tests on oxides, the gap in r²SCAN with a U missed measured ones by 0.5 eV on average, and was about as often too wide as too narrow.", "r²SCAN+U can choose the wrong magnetic order, or give one to a crystal that really has none."], "caution": "Some of these results are doubtful; see the notes after them.", "structure": {"cell": {"a": 13.042, "b": 6.408, "c": 9.776, "beta": 119.23}, "sites": [["Co", "8f", 0.0577, 0.2204, 0.0039], ["Co", "8f", 0.1547, 0.3987, 0.356], ["P", "8f", 0.1759, 0.0979, 0.8085], ["O", "8f", 0.0802, 0.0406, 0.6414], ["O", "8f", 0.1321, 0.2857, 0.8649], ["O", "8f", 0.1952, 0.0847, 0.421], ["O", "8f", 0.2109, 0.3449, 0.1941], ["F", "8f", 0.0094, 0.3937, 0.3874]], "relaxed_in": "r²SCAN+U (U = 2.3 eV on Co)", "starting_structure": "a calculated one from the Materials Project"}, "values": {"infrared_active_lines": 45, "strongest_line_cm-1": null, "as_calculated_for_the_unstable_structure": {"strongest_line_cm-1": 1001, "its_intensity_km_per_mol": 1069, "total_intensity_km_per_mol": 4735, "highest_polar_longitudinal_frequency_cm-1": 1150, "lines": [{"frequency_cm-1": -80, "symmetry": "Bu (⊥ b)", "relative_intensity": 3, "raman_active": false, "kinetic_energy": "F 76%, Co 17%"}, {"frequency_cm-1": 96, "symmetry": "Ag", "relative_intensity": null, "raman_active": true, "kinetic_energy": "Co 69%"}, {"frequency_cm-1": 98, "symmetry": "Au (∥ b)", "relative_intensity": 0, "raman_active": false, "kinetic_energy": "Co 70%, O 20%"}, {"frequency_cm-1": 99, "symmetry": "Bu (⊥ b)", "relative_intensity": 0, "raman_active": false, "kinetic_energy": "Co 59%, O 28%"}, {"frequency_cm-1": 102, "symmetry": "Bg", "relative_intensity": null, "raman_active": true, "kinetic_energy": "Co 56%, F 20%, O 18%"}, {"frequency_cm-1": 119, "symmetry": "Bg", "relative_intensity": null, "raman_active": true, "kinetic_energy": "Co 72%, F 16%"}, {"frequency_cm-1": 125, "symmetry": "Bu (⊥ b)", "relative_intensity": 0, "raman_active": false, "kinetic_energy": "Co 67%, O 19%"}, {"frequency_cm-1": 129, "symmetry": "Au (∥ b)", "relative_intensity": 3, "raman_active": false, "kinetic_energy": "Co 71%"}, {"frequency_cm-1": 130, "symmetry": "Ag", "relative_intensity": null, "raman_active": true, "kinetic_energy": "Co 51%, O 29%"}, {"frequency_cm-1": 132, "symmetry": "Bg", "relative_intensity": null, "raman_active": true, "kinetic_energy": "O 51%, Co 41%"}, {"frequency_cm-1": 140, "symmetry": "Bg", "relative_intensity": null, "raman_active": true, "kinetic_energy": "O 37%, Co 31%, F 20%"}, {"frequency_cm-1": 144, "symmetry": "Au (∥ b)", "relative_intensity": 0, "raman_active": false, "kinetic_energy": "Co 61%, O 20%, F 16%"}, {"frequency_cm-1": 159, "symmetry": "Bu (⊥ b)", "relative_intensity": 2, "raman_active": false, "kinetic_energy": "Co 70%, O 19%"}, {"frequency_cm-1": 161, "symmetry": "Bg", "relative_intensity": null, "raman_active": true, "kinetic_energy": "Co 65%, O 25%"}, {"frequency_cm-1": 161, "symmetry": "Ag", "relative_intensity": null, "raman_active": true, "kinetic_energy": "Co 66%, O 18%"}, {"frequency_cm-1": 162, "symmetry": "Bu (⊥ b)", "relative_intensity": 2, "raman_active": false, "kinetic_energy": "O 65%, Co 22%"}, {"frequency_cm-1": 166, "symmetry": "Au (∥ b)", "relative_intensity": 5, "raman_active": false, "kinetic_energy": "F 43%, Co 39%"}, {"frequency_cm-1": 168, "symmetry": "Ag", "relative_intensity": null, "raman_active": true, "kinetic_energy": "Co 54%, O 28%"}, {"frequency_cm-1": 171, "symmetry": "Ag", "relative_intensity": null, "raman_active": true, "kinetic_energy": "Co 70%"}, {"frequency_cm-1": 181, "symmetry": "Ag", "relative_intensity": null, "raman_active": true, "kinetic_energy": "O 41%, Co 27%, F 23%"}, {"frequency_cm-1": 187, "symmetry": "Bu (⊥ b)", "relative_intensity": 7, "raman_active": false, "kinetic_energy": "Co 43%, F 36%, O 21%"}, {"frequency_cm-1": 193, "symmetry": "Au (∥ b)", "relative_intensity": 0, "raman_active": false, "kinetic_energy": "Co 43%, O 37%, F 17%"}, {"frequency_cm-1": 195, "symmetry": "Bg", "relative_intensity": null, "raman_active": true, "kinetic_energy": "Co 41%, O 29%, F 20%"}, {"frequency_cm-1": 198, "symmetry": "Bg", "relative_intensity": null, "raman_active": true, "kinetic_energy": "Co 58%, F 27%"}, {"frequency_cm-1": 203, "symmetry": "Bg", "relative_intensity": null, "raman_active": true, "kinetic_energy": "O 41%, F 32%, Co 22%"}, {"frequency_cm-1": 207, "symmetry": "Ag", "relative_intensity": null, "raman_active": true, "kinetic_energy": "Co 70%, O 23%"}, {"frequency_cm-1": 209, "symmetry": "Au (∥ b)", "relative_intensity": 0, "raman_active": false, "kinetic_energy": "F 44%, O 29%, Co 24%"}, {"frequency_cm-1": 213, "symmetry": "Au (∥ b)", "relative_intensity": 0, "raman_active": false, "kinetic_energy": "O 54%, Co 28%"}, {"frequency_cm-1": 216, "symmetry": "Ag", "relative_intensity": null, "raman_active": true, "kinetic_energy": "O 74%, Co 21%", "motion": "turns PO₄ groups"}, {"frequency_cm-1": 224, "symmetry": "Au (∥ b)", "relative_intensity": 1, "raman_active": false, "kinetic_energy": "O 52%, Co 24%"}, {"frequency_cm-1": 228, "symmetry": "Bu (⊥ b)", "relative_intensity": 7, "raman_active": false, "kinetic_energy": "O 63%, Co 19%"}, {"frequency_cm-1": 232, "symmetry": "Ag", "relative_intensity": null, "raman_active": true, "kinetic_energy": "F 59%, Co 21%, O 17%"}, {"frequency_cm-1": 235, "symmetry": "Bg", "relative_intensity": null, "raman_active": true, "kinetic_energy": "Co 56%, F 31%"}, {"frequency_cm-1": 236, "symmetry": "Au (∥ b)", "relative_intensity": 0, "raman_active": false, "kinetic_energy": "O 55%, Co 24%, F 15%"}, {"frequency_cm-1": 245, "symmetry": "Bu (⊥ b)", "relative_intensity": 13, "raman_active": false, "kinetic_energy": "O 47%, Co 29%, F 19%"}, {"frequency_cm-1": 253, "symmetry": "Au (∥ b)", "relative_intensity": 2, "raman_active": false, "kinetic_energy": "Co 59%, O 24%"}, {"frequency_cm-1": 253, "symmetry": "Bg", "relative_intensity": null, "raman_active": true, "kinetic_energy": "O 65%, Co 19%"}, {"frequency_cm-1": 257, "symmetry": "Bu (⊥ b)", "relative_intensity": 0, "raman_active": false, "kinetic_energy": "Co 59%, O 32%"}, {"frequency_cm-1": 266, "symmetry": "Ag", "relative_intensity": null, "raman_active": true, "kinetic_energy": "F 40%, O 37%, Co 18%"}, {"frequency_cm-1": 268, "symmetry": "Bg", "relative_intensity": null, "raman_active": true, "kinetic_energy": "Co 49%, O 30%, F 17%"}, {"frequency_cm-1": 274, "symmetry": "Ag", "relative_intensity": null, "raman_active": true, "kinetic_energy": "O 42%, Co 38%"}, {"frequency_cm-1": 291, "symmetry": "Bu (⊥ b)", "relative_intensity": 17, "raman_active": false, "kinetic_energy": "Co 40%, O 35%, F 15%", "motion": "stretches Co–O"}, {"frequency_cm-1": 295, "symmetry": "Bg", "relative_intensity": null, "raman_active": true, "kinetic_energy": "O 59%, Co 26%", "motion": "stretches Co–O"}, {"frequency_cm-1": 296, "symmetry": "Au (∥ b)", "relative_intensity": 15, "raman_active": false, "kinetic_energy": "Co 42%, O 32%"}, {"frequency_cm-1": 308, "symmetry": "Ag", "relative_intensity": null, "raman_active": true, "kinetic_energy": "Co 43%, O 42%", "motion": "stretches Co–O"}, {"frequency_cm-1": 314, "symmetry": "Bg", "relative_intensity": null, "raman_active": true, "kinetic_energy": "O 49%, P 24%, Co 22%", "motion": "shifts PO₄ groups"}, {"frequency_cm-1": 334, "symmetry": "Au (∥ b)", "relative_intensity": 6, "raman_active": false, "kinetic_energy": "O 62%, Co 25%", "motion": "stretches Co–O"}, {"frequency_cm-1": 336, "symmetry": "Bu (⊥ b)", "relative_intensity": 5, "raman_active": false, "kinetic_energy": "O 60%, Co 24%", "motion": "stretches Co–O"}, {"frequency_cm-1": 336, "symmetry": "Ag", "relative_intensity": null, "raman_active": true, "kinetic_energy": "O 64%, Co 21%", "motion": "stretches Co–O"}, {"frequency_cm-1": 351, "symmetry": "Au (∥ b)", "relative_intensity": 0, "raman_active": false, "kinetic_energy": "O 73%", "motion": "turns PO₄ groups"}, {"frequency_cm-1": 354, "symmetry": "Bu (⊥ b)", "relative_intensity": 7, "raman_active": false, "kinetic_energy": "O 63%, Co 26%", "motion": "stretches Co–O"}, {"frequency_cm-1": 362, "symmetry": "Ag", "relative_intensity": null, "raman_active": true, "kinetic_energy": "O 68%, Co 16%", "motion": "stretches Co–O"}, {"frequency_cm-1": 371, "symmetry": "Bg", "relative_intensity": null, "raman_active": true, "kinetic_energy": "O 61%, Co 23%", "motion": "stretches Co–O"}, {"frequency_cm-1": 408, "symmetry": "Bu (⊥ b)", "relative_intensity": 13, "raman_active": false, "kinetic_energy": "F 68%, O 18%", "motion": "stretches Co–F"}, {"frequency_cm-1": 417, "symmetry": "Bg", "relative_intensity": null, "raman_active": true, "kinetic_energy": "F 77%", "motion": "stretches Co–F"}, {"frequency_cm-1": 420, "symmetry": "Au (∥ b)", "relative_intensity": 0, "raman_active": false, "kinetic_energy": "O 81%", "motion": "bends PO₄ groups"}, {"frequency_cm-1": 424, "symmetry": "Ag", "relative_intensity": null, "raman_active": true, "kinetic_energy": "O 87%", "motion": "bends PO₄ groups"}, {"frequency_cm-1": 425, "symmetry": "Bg", "relative_intensity": null, "raman_active": true, "kinetic_energy": "O 85%", "motion": "bends PO₄ groups"}, {"frequency_cm-1": 446, "symmetry": "Ag", "relative_intensity": null, "raman_active": true, "kinetic_energy": "F 86%", "motion": "stretches Co–F"}, {"frequency_cm-1": 449, "symmetry": "Au (∥ b)", "relative_intensity": 3, "raman_active": false, "kinetic_energy": "F 78%", "motion": "stretches Co–F"}, {"frequency_cm-1": 449, "symmetry": "Bu (⊥ b)", "relative_intensity": 7, "raman_active": false, "kinetic_energy": "O 72%, F 16%", "motion": "bends PO₄ groups"}, {"frequency_cm-1": 472, "symmetry": "Ag", "relative_intensity": null, "raman_active": true, "kinetic_energy": "O 91%", "motion": "bends PO₄ groups"}, {"frequency_cm-1": 476, "symmetry": "Bg", "relative_intensity": null, "raman_active": true, "kinetic_energy": "O 96%", "motion": "bends PO₄ groups"}, {"frequency_cm-1": 500, "symmetry": "Au (∥ b)", "relative_intensity": 0, "raman_active": false, "kinetic_energy": "O 91%", "motion": "bends PO₄ groups"}, {"frequency_cm-1": 514, "symmetry": "Bu (⊥ b)", "relative_intensity": 0, "raman_active": false, "kinetic_energy": "O 94%", "motion": "bends PO₄ groups"}, {"frequency_cm-1": 562, "symmetry": "Bu (⊥ b)", "relative_intensity": 13, "raman_active": false, "kinetic_energy": "O 71%, P 27%", "motion": "bends PO₄ groups"}, {"frequency_cm-1": 567, "symmetry": "Bg", "relative_intensity": null, "raman_active": true, "kinetic_energy": "O 69%, P 30%", "motion": "bends PO₄ groups"}, {"frequency_cm-1": 575, "symmetry": "Ag", "relative_intensity": null, "raman_active": true, "kinetic_energy": "O 76%, P 23%", "motion": "bends PO₄ groups"}, {"frequency_cm-1": 587, "symmetry": "Au (∥ b)", "relative_intensity": 4, "raman_active": false, "kinetic_energy": "O 78%, P 16%", "motion": "bends PO₄ groups"}, {"frequency_cm-1": 587, "symmetry": "Bu (⊥ b)", "relative_intensity": 20, "raman_active": false, "kinetic_energy": "O 75%, P 24%", "motion": "bends PO₄ groups"}, {"frequency_cm-1": 599, "symmetry": "Bg", "relative_intensity": null, "raman_active": true, "kinetic_energy": "O 78%, P 20%", "motion": "bends PO₄ groups"}, {"frequency_cm-1": 600, "symmetry": "Au (∥ b)", "relative_intensity": 8, "raman_active": false, "kinetic_energy": "O 76%, P 22%", "motion": "bends PO₄ groups"}, {"frequency_cm-1": 601, "symmetry": "Ag", "relative_intensity": null, "raman_active": true, "kinetic_energy": "O 74%, P 23%", "motion": "bends PO₄ groups"}, {"frequency_cm-1": 614, "symmetry": "Bu (⊥ b)", "relative_intensity": 2, "raman_active": false, "kinetic_energy": "O 82%, P 16%", "motion": "bends PO₄ groups"}, {"frequency_cm-1": 615, "symmetry": "Ag", "relative_intensity": null, "raman_active": true, "kinetic_energy": "O 74%, P 24%", "motion": "bends PO₄ groups"}, {"frequency_cm-1": 623, "symmetry": "Au (∥ b)", "relative_intensity": 6, "raman_active": false, "kinetic_energy": "O 79%, P 18%", "motion": "bends PO₄ groups"}, {"frequency_cm-1": 631, "symmetry": "Bg", "relative_intensity": null, "raman_active": true, "kinetic_energy": "O 80%, P 17%", "motion": "bends PO₄ groups"}, {"frequency_cm-1": 962, "symmetry": "Bu (⊥ b)", "relative_intensity": 0, "raman_active": false, "kinetic_energy": "O 97%", "motion": "stretches P–O symmetrically"}, {"frequency_cm-1": 968, "symmetry": "Au (∥ b)", "relative_intensity": 3, "raman_active": false, "kinetic_energy": "O 98%", "motion": "stretches P–O symmetrically"}, {"frequency_cm-1": 977, "symmetry": "Bg", "relative_intensity": null, "raman_active": true, "kinetic_energy": "O 97%", "motion": "stretches P–O symmetrically"}, {"frequency_cm-1": 979, "symmetry": "Ag", "relative_intensity": null, "raman_active": true, "kinetic_energy": "O 98%", "motion": "stretches P–O symmetrically"}, {"frequency_cm-1": 1001, "symmetry": "Bu (⊥ b)", "relative_intensity": 100, "raman_active": false, "kinetic_energy": "O 58%, P 42%", "motion": "stretches P–O antisymmetrically"}, {"frequency_cm-1": 1002, "symmetry": "Au (∥ b)", "relative_intensity": 6, "raman_active": false, "kinetic_energy": "O 60%, P 40%", "motion": "stretches P–O antisymmetrically"}, {"frequency_cm-1": 1014, "symmetry": "Bu (⊥ b)", "relative_intensity": 0, "raman_active": false, "kinetic_energy": "O 60%, P 40%", "motion": "stretches P–O antisymmetrically"}, {"frequency_cm-1": 1016, "symmetry": "Bg", "relative_intensity": null, "raman_active": true, "kinetic_energy": "O 63%, P 37%", "motion": "stretches P–O antisymmetrically"}, {"frequency_cm-1": 1018, "symmetry": "Au (∥ b)", "relative_intensity": 75, "raman_active": false, "kinetic_energy": "O 59%, P 41%", "motion": "stretches P–O antisymmetrically"}, {"frequency_cm-1": 1027, "symmetry": "Ag", "relative_intensity": null, "raman_active": true, "kinetic_energy": "O 61%, P 39%", "motion": "stretches P–O antisymmetrically"}, {"frequency_cm-1": 1049, "symmetry": "Ag", "relative_intensity": null, "raman_active": true, "kinetic_energy": "O 59%, P 40%", "motion": "stretches P–O antisymmetrically"}, {"frequency_cm-1": 1060, "symmetry": "Au (∥ b)", "relative_intensity": 0, "raman_active": false, "kinetic_energy": "O 58%, P 42%", "motion": "stretches P–O antisymmetrically"}, {"frequency_cm-1": 1063, "symmetry": "Bu (⊥ b)", "relative_intensity": 83, "raman_active": false, "kinetic_energy": "O 60%, P 39%", "motion": "stretches P–O antisymmetrically"}, {"frequency_cm-1": 1070, "symmetry": "Ag", "relative_intensity": null, "raman_active": true, "kinetic_energy": "O 63%, P 37%", "motion": "stretches P–O antisymmetrically"}, {"frequency_cm-1": 1089, "symmetry": "Bg", "relative_intensity": null, "raman_active": true, "kinetic_energy": "O 60%, P 39%", "motion": "stretches P–O antisymmetrically"}, {"frequency_cm-1": 1121, "symmetry": "Bg", "relative_intensity": null, "raman_active": true, "kinetic_energy": "O 60%, P 40%", "motion": "stretches P–O antisymmetrically"}]}}, "ground_state": {"method": "r²SCAN+U", "program": "dft", "energy_above_hull_meV_per_atom": 0, "magnetic_order": "antiferromagnetic"}, "notes_on_the_results": {"notes": ["The second strongest line, at 1063 cm⁻¹, is 83% as strong as the strongest, so a small error could make them change places. No line or strength counts as a value, since the structure is unstable.", "The Born charges, as means over directions and each element's atoms, are 2.34 for Co, 3.70 for P, −1.78 for O and −1.26 for F. A line's dipole needn't follow from the mean Born charges, since their principal values run from −2.81 to −1.00 for O and from −1.72 to −0.98 for F.", "An imaginary frequency means that in r²SCAN+U the crystal would distort along that vibration. Moving the atoms along the vibration at 80i cm⁻¹ would lower the space group to Cc."]}, "run_times": {"this_property": ["r²SCAN+U finite-difference Γ-point phonons with their ground state (32 atoms, 30 k-points, spin-polarised): 38 min on 16 vCPUs (AMD EPYC).", "r²SCAN+U single point with Berry-phase polarisation, 49 runs (32 atoms, 4×4×4 k-mesh, spin-polarised): 31 s to 1.9 min each on 16 vCPUs (AMD EPYC), summing to 58 min.", "HSE06 single point (32 atoms, 12 k-points, spin-polarised): 18 min on 16 vCPUs (AMD EPYC).", "HSE06 DFPT permittivity and Born charges with their ground state (32 atoms, 12 k-points, further k-points of its own for the field's response, spin-polarised): 8.1 min on 32 vCPUs (AMD EPYC).", "Together these used 34 vCPU-hours."]}}